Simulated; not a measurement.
{"series": "added Cl (1/2 for each (1×1) cell), on bare bcc (110) faces of the class: metal", "what_changes": "the material, and with it the slab's cell and thickness", "about": "These values are gathered from the members' own records, and the series may have further members that aren't given here. A pair of members is compared in the methods that have both. The methods disagree on it if two put it in opposite orders, each by more than any stated margin, and it's otherwise too close to tell if one is within that margin. Signs are counted likewise. A percentage is null where the mean size is within the margin. Agreement between methods doesn't show that they're right.", "quantities": [{"quantity": "the mean energy of 1/2 Cl₂(g) → Cl(surface), in eV", "methods_and_checks": [{"for": ["bare Fe(110), at 8.7 per nm²"], "about": "r²SCAN+rVV10, on the lowest structures that a search on learned potentials and DFT's relaxations found. A mean or a change counts from the starting surface. The cell keeps the untreated lattice, so a modified layer can be strained. Energies have no zero-point, thermal or spin–orbit terms, and none is a barrier. Against measurements, r²SCAN+rVV10 overbound atoms on metals by a mean 12% of their bonds (28% for halogens), where RPBE erred by 5%, and its shifts of levels were off by 38%. Both missed our marks."}, {"for": ["bare Mo(110), at 7.2 per nm²", "bare Ta(110), at 6.5 per nm²", "bare W(110), at 7.1 per nm²"], "about": "r²SCAN+rVV10, on the lowest structures that a search on learned potentials and DFT's relaxations found. A mean or a change counts from the starting surface. RPBE and rev-vdW-DF2 are single points on the r²SCAN+rVV10 structures and lattice, and of those only rev-vdW-DF2 has dispersion. The cell keeps the untreated lattice, so a modified layer can be strained. Energies have no zero-point, thermal or spin–orbit terms, and none is a barrier. Against measurements, r²SCAN+rVV10 overbound atoms on metals by a mean 12% of their bonds (28% for halogens), where RPBE erred by 5%, and its shifts of levels were off by 38%. Both missed our marks."}], "members": [{"member": "bare Fe(110), at 8.7 per nm²", "note": "The added atoms lie on the surface, and break none of its back bonds.", "r²SCAN+rVV10": -2.9, "RPBE": -1.97, "rev-vdW-DF2": -2.46}, {"member": "bare Mo(110), at 7.2 per nm²", "note": "The added atoms lie on the surface, and break none of its back bonds.", "r²SCAN+rVV10": -3.14, "RPBE": -2.38, "rev-vdW-DF2": -2.89}, {"member": "bare Ta(110), at 6.5 per nm²", "note": "The added atoms lie on the surface, and break none of its back bonds.", "r²SCAN+rVV10": -3.64, "RPBE": -2.8, "rev-vdW-DF2": -3.28}, {"member": "bare W(110), at 7.1 per nm²", "note": "The added atoms lie on the surface, and break none of its back bonds.", "r²SCAN+rVV10": -2.93, "RPBE": -2.18, "rev-vdW-DF2": -2.69}], "agreement": {"margin": 0.03, "RPBE against r²SCAN+rVV10": {"on_each_member's_sign": {"agree": 4, "disagree": 0}, "on_each_pair's_order": {"agree": 5, "disagree": 0, "too_close_to_tell": 1}, "mean_difference": 0.82, "mean_absolute_difference_as_percent_of_the_mean_size": 26.0, "mean_absolute_difference_in_changes_between_members_as_percent_of_their_mean_size": 25.5}, "rev-vdW-DF2 against r²SCAN+rVV10": {"on_each_member's_sign": {"agree": 4, "disagree": 0}, "on_each_pair's_order": {"agree": 5, "disagree": 0, "too_close_to_tell": 1}, "mean_difference": 0.323, "mean_absolute_difference_as_percent_of_the_mean_size": 10.2, "mean_absolute_difference_in_changes_between_members_as_percent_of_their_mean_size": 29.2}}}, {"quantity": "the change of the work function, in eV", "methods_and_checks": [{"for": ["bare Fe(110), at 8.7 per nm²"], "about": "r²SCAN+rVV10, on the lowest structures that a search on learned potentials and DFT's relaxations found. A mean or a change counts from the starting surface. The cell keeps the untreated lattice, so a modified layer can be strained. Energies have no zero-point, thermal or spin–orbit terms, and none is a barrier. Against measurements, r²SCAN+rVV10 overbound atoms on metals by a mean 12% of their bonds (28% for halogens), where RPBE erred by 5%, and its shifts of levels were off by 38%. Both missed our marks."}, {"for": ["bare Mo(110), at 7.2 per nm²", "bare Ta(110), at 6.5 per nm²", "bare W(110), at 7.1 per nm²"], "about": "r²SCAN+rVV10, on the lowest structures that a search on learned potentials and DFT's relaxations found. A mean or a change counts from the starting surface. RPBE and rev-vdW-DF2 are single points on the r²SCAN+rVV10 structures and lattice, and of those only rev-vdW-DF2 has dispersion. The cell keeps the untreated lattice, so a modified layer can be strained. Energies have no zero-point, thermal or spin–orbit terms, and none is a barrier. Against measurements, r²SCAN+rVV10 overbound atoms on metals by a mean 12% of their bonds (28% for halogens), where RPBE erred by 5%, and its shifts of levels were off by 38%. Both missed our marks."}], "members": [{"member": "bare Fe(110), at 8.7 per nm²", "r²SCAN+rVV10": 0.05, "RPBE": 0.35, "rev-vdW-DF2": 0.29}, {"member": "bare Mo(110), at 7.2 per nm²", "r²SCAN+rVV10": -0.1, "RPBE": -0.02, "rev-vdW-DF2": -0.1}, {"member": "bare Ta(110), at 6.5 per nm²", "r²SCAN+rVV10": -0.83, "RPBE": -0.72, "rev-vdW-DF2": -0.69}, {"member": "bare W(110), at 7.1 per nm²", "r²SCAN+rVV10": -0.49, "RPBE": -0.41, "rev-vdW-DF2": -0.45}], "agreement": {"margin": 0.03, "RPBE against r²SCAN+rVV10": {"on_each_member's_sign": {"agree": 3, "disagree": 0, "too_close_to_tell": 1}, "on_each_pair's_order": {"agree": 6, "disagree": 0}, "mean_difference": 0.142, "mean_absolute_difference_as_percent_of_the_mean_size": 38.8, "mean_absolute_difference_in_changes_between_members_as_percent_of_their_mean_size": 22.8}, "rev-vdW-DF2 against r²SCAN+rVV10": {"on_each_member's_sign": {"agree": 4, "disagree": 0}, "on_each_pair's_order": {"agree": 6, "disagree": 0}, "mean_difference": 0.105, "mean_absolute_difference_as_percent_of_the_mean_size": 28.6, "mean_absolute_difference_in_changes_between_members_as_percent_of_their_mean_size": 27.1}}}]}